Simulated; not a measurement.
{"formula": "Ba2CaTaO6", "space_group": "C2/m", "property": "electric field gradients and quadrupole couplings", "method": {"name": "r²SCAN", "program": "dft", "known_error": "In our tests on 74 crystals, none a known magnet or with a U, 83 quadrupole couplings lay typically 10% from the measured ones, but small ones can be far off, and in four salts with nearly degenerate d orbitals Fe's Mössbauer splittings were mostly 1.6 to 3 times too large."}, "notes": ["The gradients are for atoms at rest. Vzz is the tensor's principal value of largest size. A coupling is the size of eQVzz/h, for the isotope's tabulated quadrupole moment Q (Stone, IAEA, INDC(NDS)-0833, 2021). A site's number counts its element's sites in the structure's order.", "Spin–orbit coupling is left out, which can move the gradients at and beside Ta. In our tests it moved some heavy elements' by next to nothing, and Bi's in Bi₂Se₃ by over half.", "The gradients are those of the magnetic state, whose order, uneven filling of the orbitals or slight distortion can give a site a gradient or an asymmetry that the structure's symmetry forbids. Where it makes a site's atoms differ, the largest is given. An NQR line leaves out the hyperfine field of that order, which would split it.", "The remaining notes are on the crystal's structure and ground state.", "Without a U, r²SCAN can turn an insulating oxide or halide with moments into a metal.", "r²SCAN can give a metal moments that are too large, or that the real one lacks, and can choose the wrong order."], "caution": "Some of these results are doubtful; see the notes after them.", "structure": {"cell": {"a": 10.407, "b": 5.999, "c": 6.043, "beta": 125.37}, "sites": [["Ba", "4i", 0.2496, 0, 0.7477], ["Ca", "2a", 0, 0, 0], ["Ta", "2d", 0, 0.5, 0.5], ["O", "4i", 0.2684, 0, 0.2213], ["O", "8j", 0.0246, 0.2668, 0.2938]], "relaxed_in": "r²SCAN", "starting_structure": "a calculated one from the Open Quantum Materials Database"}, "values": {"sites": {"Ba": {"Vzz_1e21_V_per_m2": -2.51, "asymmetry": 0.49, "isotope": "137Ba", "quadrupole_coupling_size_MHz": 14.4, "highest_NQR_line_MHz": 7.46}, "Ca": {"Vzz_1e21_V_per_m2": -0.4, "asymmetry": 0.45, "isotope": "43Ca", "quadrupole_coupling_size_MHz": 0.394, "highest_NQR_line_MHz": 0.083}, "Ta": {"Vzz_1e21_V_per_m2": -1.37, "asymmetry": 0.4, "isotope": "181Ta", "quadrupole_coupling_size_MHz": 105, "highest_NQR_line_MHz": 22.1}, "O1": {"Vzz_1e21_V_per_m2": -3.33, "asymmetry": 0.05, "Vzz_axis": "towards a neighbouring Ta", "isotope": "17O", "quadrupole_coupling_size_MHz": 2.06, "highest_NQR_line_MHz": 0.617}, "O2": {"Vzz_1e21_V_per_m2": -3.35, "asymmetry": 0.16, "Vzz_axis": "towards a neighbouring Ta", "isotope": "17O", "quadrupole_coupling_size_MHz": 2.07, "highest_NQR_line_MHz": 0.619}}}, "ground_state": {"method": "r²SCAN", "program": "dft", "energy_above_hull_meV_per_atom": 81, "magnetic_order": "ferromagnetic"}, "notes_on_the_results": {"notes": ["By Löwdin's projections, O1's p orbital along the axis of Vzz holds 1.69 electrons, and the two across it 1.62 each on average; O2's p orbital along the axis of Vzz holds 1.69 electrons, and the two across it 1.62 each on average. These counts move charge from anions to cations, so they compare only between sites with like neighbours, and to about 0.03 electron. In our tests an imbalance of under 0.2 electron followed the gradient poorly.", "At Ba, Ca and Ta, a coarser mesh of k-points may change the gradient by up to a quarter, or by 0.04 × 10²¹ V/m² where it is small."]}, "run_times": {"this_property": ["r²SCAN single point with electric field gradients, 2 runs (10 atoms, spin-polarised): 76 s (1,296 k-points) and 2.4 min (14×14×14 k-mesh) on 16 vCPUs (AMD EPYC).", "r²SCAN single point (10 atoms, 576 k-points, spin-polarised): 46 s on 16 vCPUs (AMD EPYC).", "Together these used 71 vCPU-minutes."]}}